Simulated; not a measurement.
{"formula": "LiUBr4", "space_group": "C2/m", "property": "magnetic ground state among collinear orders", "method": {"name": "r²SCAN+rVV10", "program": "dft", "known_error": "On compounds of Ce, Yb and the actinides in our tests, it told rightly whether a magnet has a net moment or is an antiferromagnet in 29 of 41, and gave moments to 30 of 43 that have no magnetic order. Its competing phases and elements may have used any of our builds. Put on one zero, their energies agreed within 0.13 meV per atom in nine of ten, but about one magnetic run in fifty ended in another state."}, "notes": ["The moments are spins alone, and a site's is that within a sphere whose radius is about 0.4 of its atom's shortest bond.", "The values with spin–orbit coupling rest on a further run, with no atom moved and the spins started along c. All the others leave it out. A small change in an actinide's spin doesn't show that the coupling matters little.", "A partly filled 5f shell has several states in r²SCAN, and a calculation can end in one that is up to 0.1 eV per atom above the lowest, with another gap and another ranking of the magnetic orders.", "The moments on uranium are the spins alone, without the orbital moment, which opposes the spin and is usually as large or larger. The real moments on uranium, and their order, may be quite different, or they may vanish.", "The fillings of the 5f orbitals in these states weren't compared, so some of the difference between them may not be a coupling of the spins.", "r²SCAN puts the filled 5f levels of uranium too high and the empty ones too low, so the real gap may be much wider than r²SCAN's, as it was by 1.5 to 2 eV in our tests of three dioxides.", "With spin–orbit coupling a gap in r²SCAN+rVV10 is usually too narrow, so it needn't be nearer the real one than the gap without."], "caution": "Some of these results are doubtful; see the notes after them.", "structure": {"cell": {"a": 12.788, "b": 4.221, "c": 7.007, "beta": 100.53}, "sites": [["Li", "2a", 0, 0, 0], ["U", "2d", 0, 0.5, 0.5], ["Br", "4i", 0.1298, 0, 0.3677], ["Br", "4i", 0.3805, 0, 0.1141]], "relaxed_in": "r²SCAN+rVV10", "starting_structure": "a calculated one from the Alexandria database"}, "values": {"magnetic_order": "antiferromagnetic", "kind_of_order_is_decided_in_this_method": true, "net_moment_μB_per_formula_unit": 0.0, "site_moments_μB": {"U": [2.73, -2.73]}, "with_spin_orbit": {"sizes_of_spin_moments_μB": {"U": 2.62}}, "without_it_on_the_same_k_points": {"sizes_of_spin_moments_μB": {"U": 2.73}}, "list_of_orders": [{"order": "the ground state's order (spins opposed in all of the U–U pairs at 4.21 Å, half at 6.71 Å and none at 7.05 Å)", "energy_meV_per_magnetic_atom": -55}, {"order": "spins opposed in all of the U–U pairs at 4.21 Å, half at 6.71 Å and all at 7.05 Å", "energy_meV_per_magnetic_atom": -55}, {"order": "parallel spins", "energy_meV_per_magnetic_atom": 0}, {"order": "spins opposed in none of the U–U pairs at 4.21 Å, none at 6.71 Å and all at 7.05 Å", "energy_meV_per_magnetic_atom": 0.2}]}, "ground_state": {"method": "r²SCAN+rVV10", "program": "dft", "energy_above_hull_meV_per_atom": 86}, "notes_on_the_results": {"notes": ["By their coarse meshes of k-points, the list's energies can be several meV off.", "Spins are opposed in all of the U–U pairs at 4.22 Å. The spins form alternating (110) layers, 4.0 Å apart.", "This is the lowest state found from 11 collinear starts. The list's distances and energies, per U, are from rougher runs with fewer k-points, on the structure relaxed from parallel spins. With the two compared states relaxed and with the full k-points, this state lies 56 meV per U below parallel spins. The list leaves out further states, from +0.3 up."]}}